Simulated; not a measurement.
{"formula": "Rb2PbSn2Se4", "space_group": "C2/m", "property": "spin–orbit splittings at the band edges", "method": {"name": "r²SCAN with spin–orbit coupling", "program": "dft", "known_error": "In our tests on 11 semiconductors with no atom heavier than tellurium, r²SCAN's split-off energies were typically 5% under the measured ones (in Carrier and Wei, arXiv:cond-mat/0403409), while its gaps are usually too narrow, and its spin splittings have had only one test against measurement (Sakano et al., arXiv:1205.3005)."}, "notes": ["The bands, and so the gap, were made self-consistent with spin–orbit coupling, with no atom moved.", "The crystal has an inversion, which with time reversal keeps every level twofold, so no band's spins are split.", "Coordinates of k are in the reciprocal axes of the conventional cell."], "caution": "The crystal's structure or ground state is in some doubt; see the notes after the results.", "structure": {"cell": {"a": 17.75, "b": 4.182, "c": 8.802, "beta": 118.62}, "sites": [["Rb", "4i", 0.1138, 0, 0.5357], ["Pb", "2a", 0, 0, 0], ["Sn", "4i", 0.3004, 0, 0.9449], ["Se", "4i", 0.192, 0, 0.2558], ["Se", "4i", 0.4567, 0, 0.2097]], "relaxed_in": "r²SCAN+rVV10", "starting_structure": "a calculated one from the Alexandria database"}, "values": {"r²SCAN_gap_without_the_coupling_eV": 0.95, "r²SCAN_gap_with_the_coupling_eV": 0.89, "valence_top_at": "near k = (0.01, 0.13, 0.46)", "conduction_bottom_at": "zone-boundary point k = (0, 0, 0.5)", "valence_spin_splitting_meV": 0, "valence_spin_splitting_coefficient_α_eV_Å": 0, "conduction_spin_splitting_meV": 0, "conduction_spin_splitting_coefficient_α_eV_Å": 0}, "ground_state": {"method": "r²SCAN+rVV10", "program": "dft", "energy_above_hull_meV_per_atom": 25, "magnetic_order": "none"}, "notes_on_the_results": {"notes": ["Without the coupling, neither edge is a threefold level that lies clear of the other bands, so no split-off energy is given.", "The remaining notes are on the crystal's structure and ground state.", "Spin–orbit coupling narrows the gap in r²SCAN+rVV10 little, if at all. In our tests on such compounds of Pb, Bi or Po, that gap was typically 20 to 30% narrower than HSE06's, which may itself be too wide."]}, "run_times": {"this_property": ["r²SCAN single point, 2 runs (9 atoms): 11 s (40 k-points) and 25 s (135 k-points) on 4 vCPUs (Intel Xeon).", "r²SCAN single point with band energies (9 atoms, 40 k-points, bands at 86 k-points): 11 s on 16 vCPUs (Intel Xeon).", "r²SCAN single point with band energies, 4 runs (9 atoms, 40 k-points): from 19 s (bands at 15 k-points) to 28 s (bands at 51 k-points) on 4 vCPUs (Intel Xeon), summing to 89 s.", "r²SCAN+SOC single point with band energies (9 atoms, 40 k-points, with a search for the band edges over many further k-points): 10 s on 16 vCPUs (AMD EPYC).", "Together these used 14 vCPU-minutes."]}}